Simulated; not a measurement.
{"formula": "PbFeF5", "space_group": "C2/c", "property": "magnetocrystalline anisotropy and orbital moments", "method": {"name": "r²SCAN with spin–orbit coupling, in the projected form, by second variation, without the spins' canting", "program": "dft", "known_error": "On insulators with first-row d³ or high-spin d⁵ ions in our tests, it missed the measured anisotropy by up to 0.35 meV per magnetic atom. On eight of those in the DFT code, second variation missed by up to 0.13 meV, which was half of that crystal's measured value, and gave the wrong sign for one with a tiny anisotropy. r²SCAN has no unique form for spins that can tilt. On 60 random magnets with small cells, in the DFT code but with older PAW data and coarser k-meshes, the spin–orbit part in its multicollinear form, which we trust less, differed from the projected form's by a median of 21%, and had the other sign for 6."}, "notes": ["These values belong to the calculated collinear order, which may well not be the real one, and another order would have others.", "In the calculated order, spins are opposed in all of the Fe–Fe pairs at 3.92 Å and in none at 5.62 Å. The real crystal's pattern can be another.", "With so heavy an element, second variation can be a third off a self-consistent result.", "The anisotropy is for 0 K, and includes the dipolar energy. We haven't tested the orbital moments against measurements.", "An element's sites are numbered as they come in the structure.", "The remaining notes are on the crystal's structure and ground state.", "In our tests on five chlorides and bromides, the gap in r²SCAN with a U was up to 1.5 eV too narrow. We have tested no fluoride, whose gap may be several eV too narrow.", "r²SCAN+U can choose the wrong magnetic order, or give one to a crystal that really has none."], "caution": "Some of these results are doubtful; see the notes after them.", "values": {"anisotropy_constant_MJ_per_m3": 0.0027, "anisotropy_energy_meV_per_magnetic_atom": 0.0019, "hard_axis": "[0.14 0 1]", "direction_is_clear_of_the_known_error": false, "orbital_moments_μB": {"spins along b": {"Fe": 0.012}, "spins along [1 0 0.24]": {"Fe": 0.011}}}, "structure": {"cell": {"a": 8.928, "b": 6.832, "c": 7.845, "beta": 110.97}, "sites": [["Pb", "4e", 0, 0.4658, 0.25], ["Fe", "4a", 0, 0, 0], ["F", "4e", 0, 0.0562, 0.25], ["F", "8f", -0.0328, 0.2803, 0.9484], ["F", "8f", 0.2238, -0.0415, 0.5871]], "relaxed_in": "r²SCAN+U (U = 2.5 eV on Fe)", "starting_structure": "a calculated one from the Alexandria database"}, "ground_state": {"method": "r²SCAN+U", "program": "dft", "energy_above_hull_meV_per_atom": 35, "magnetic_order": "antiferromagnetic"}, "notes_on_the_results": {"notes": ["Spin–orbit coupling is added to the collinear state by second variation. In r²SCAN the spin moments within atomic spheres are Fe ±3.97, F2 ±0.09, F3 ±0.12 μB. This calculation leaves out the U, so its moments and gap differ from the ground state's. Without spin–orbit coupling, and on a rough k-mesh, the gap is about 2.1 eV.", "The easiest direction comes out as b. Spins along [1 0 0.24] cost 0.0019 meV per magnetic atom more, and along [0.14 0 1], the hardest, 0.1660. The barrier between the first two is K = 0.0027 MJ/m³, to within about 0.0003 from the k-points and their smearing. K is less than semilocal functionals usually miss by in an insulator, so which direction is easier isn't settled.", "In meV per magnetic atom, the energy along [1 0 0.24] less that along b is made of +0.0105 from spin–orbit coupling in second variation and −0.0086 from the dipolar fields between the atoms (without a sample's shape). Half the change in each element's spin–orbit energy is Pb −0.0233, Fe +0.0010, F +0.0270. That splits what two elements cause together equally between them, and would add up to the first part if second order were exact. Here the shares add up to +0.0047, which is far from it, so they are at best a rough guide to which element causes the anisotropy.", "Orbital moments are means over a site's atoms, projected on orthogonalised (Löwdin) atomic orbitals, in second variation, and positive where parallel to the atom's spin.", "The dipolar part is summed over the spin density of the run without spin–orbit coupling. It leaves out each atom's field on itself, taking an atom to be all the points that lie nearest to it. With touching spheres as the atoms, it would be −0.0021 meV per magnetic atom, in place of −0.0086.", "In its projected form, r²SCAN sees the spin density only along the direction that is being tested, so a tilt of the spins away from that direction has no exchange field. Symmetry lets the spins cant when they lie along some of these directions. The projected form leaves out the energy of that canting, which can exceed the whole anisotropy, and reverse its sign. Second variation in the multicollinear form, which includes canting but can also give an ion a false anisotropy, above all one of spin ½, would make the whole energy along [1 0 0.24] less that along b −0.052 meV per magnetic atom, in place of +0.002, and [301] the easiest direction.", "The finest k-mesh has 384 points, with a smearing of 0.05 eV. The directions are compared by their free energies at that smearing. The PAW data and the cutoff, of 627 eV, are the defaults of the DFT code."]}, "run_times": {"this_property": ["r²SCAN single point (14 atoms, 48 k-points, spin-polarised): 63 s on 4 vCPUs (Intel Xeon).", "NumPy and SciPy, dipolar sum over the spin density: 26 s on 4 vCPUs (Intel Xeon).", "r²SCAN single point with force-theorem magnetic anisotropy, continued from the converged state, 2 runs (14 atoms, 48 k-points, 384-point k-mesh for the non-self-consistent bands, spin-polarised): 7.0 to 9.8 min each on 4 vCPUs (Intel Xeon).", "Together these used 73 vCPU-minutes."]}}